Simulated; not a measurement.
{"molecule": "Y(EtCp)3", "what": "The cross section and rate for the ionisation of tris(ethylcyclopentadienyl)yttrium by electrons, with its polarisability, in the gas", "formula": "C21H27Y", "ligands": {"EtCp": "ethylcyclopentadienyl"}, "about": "Each species is calculated as one molecule in vacuum, in its lowest form found. Molecules are chosen to fill series, and some have never been made.", "series": ["The ions of YX3, in the gas", "The ions of Y(EtCp)ₙ, in the gas"], "method": {"structure": "The lowest form found of the neutral, a singlet, from starts that the learned potential OrbMol-v2 proposed. It was relaxed in ωB97X-D3(BJ), in PySCF.", "cross_section": "The binary-encounter-Bethe (BEB) model of Kim and Rudd (Phys. Rev. A 50, 3954), a formula with no fitted constant, on the binding and kinetic energies of Hartree–Fock orbitals from PySCF 2.15.1. Those are in def2-TZVP. The level with the largest share (100%) of the orbital that ωB97X-D3(BJ)'s ion lacks is moved to ωB97M-V's vertical ionisation energy, as is any that lies above that, and the others keep Hartree–Fock's energies, which are often too deep. The rates depend strongly on those levels, so they're rougher than the peak. It's the total over all the ions that a collision gives, but leaves out excitation followed by autoionisation. Orbitals of like energies are listed together. Atoms beyond Ne have that basis uncontracted, and SBKJC core potentials, after Huo and Kim (Chem. Phys. Lett. 319, 576). Ionisation from those cores is left out.", "on_G₀W₀'s_levels": "The same sum, on ωB97X-D3(BJ)'s orbitals in that basis, with their binding energies from PySCF's G₀W₀ (density-fitted, by analytic continuation), and with no level moved. Each estimates a band of the photoelectron spectrum, without spin–orbit coupling, though beyond about 20 eV a real band often breaks up into satellites. Levels that DFT puts deeper than 40 eV only keep DFT's energies, and are marked so. A level's make-up is Löwdin's, in the free atoms' orbitals.", "dipole_and_polarisability": "ωB97M-V without its VV10 term, in PySCF, with all electrons in x2c-TZVPPall and diffuse functions. The polarisability is the electronic part alone, from the dipole in small static fields."}, "checks_against_measurements": ["On 1 measured peak cross section of a transition metal's compound, BEB on Hartree–Fock's levels is off by 0.30 Å² (2.0%), but that is too few to judge. BEB on G₀W₀'s levels is off by 9.7%.", "The rates, and the cross sections away from the peak, aren't checked.", "On 23 measured first photoelectron bands of transition metals' compounds (mostly closed shells), G₀W₀ is off by a mean of 0.25 eV (2.6%) and at most 0.7 eV, which passes the limit of 5% that was set beforehand. Their deeper levels aren't checked.", "On 16 measured polarisabilities (of hydrides, halides, three metallocenes and OsO4), ωB97M-V is off by a mean of 0.31 Å³ (3.6%), which passes the limit of 6% that was set beforehand, as do its trends. It had no case like this one, so this counts as unchecked."], "vertical_ionisation_energy_eV": {"ωB97M-V": 7.05, "PBE0-D3(BJ)": 6.66, "r²SCAN-D4": 6.51, "B2GP-PLYP-D3(BJ)": 6.76}, "Hartree–Fock_orbitals_[binding_eV,kinetic_eV,electrons]": [[7.1, 32.8, 2, "moved to the ionisation energy"], [8.4, 29.6, 6], [9.1, 27.9, 4], [12.9, 32.6, 6], [13.2, 33.8, 10], [13.7, 32.3, 2], [14.2, 33.9, 10], [14.4, 32.8, 6], [14.8, 28.7, 2], [14.8, 32.1, 6], [15.8, 28.9, 6], [16.5, 25.5, 4], [16.9, 24.8, 2], [18.3, 29.4, 6], [19.4, 33.6, 6], [20.1, 33.7, 6], [22.9, 36.0, 6], [25.7, 40.4, 12], [28.5, 36.1, 6], [31.3, 39.1, 6], [35.1, 34.8, 6], [60.0, 24.3, 2], [305.3, 435.9, 42]], "BEB_cross_section_Å²": {"8 eV": 0.285, "10 eV": 2.23, "12 eV": 4.71, "15 eV": 9.21, "20 eV": 19.8, "30 eV": 35.7, "50 eV": 49.1, "70 eV": 51.9, "100 eV": 50.4, "200 eV": 39.8, "500 eV": 23.3, "1000 eV": 14.1}, "its_peak": {"eV": 74, "Å²": 52.0}, "BEB_rate_coefficient_for_Maxwellian_electrons_m³_per_s": {"kT = 2 eV": {"value": 2.6e-15, "with_the_methods'_highest_and_lowest_ionisation_energies": [2.6e-15, 3e-15]}, "kT = 3 eV": {"value": 1.5e-14, "with_the_methods'_highest_and_lowest_ionisation_energies": [1.5e-14, 1.6e-14]}, "kT = 5 eV": {"value": 8e-14, "with_the_methods'_highest_and_lowest_ionisation_energies": [8e-14, 8.3e-14]}, "kT = 10 eV": {"value": 3.7e-13, "with_the_methods'_highest_and_lowest_ionisation_energies": [3.7e-13, 3.8e-13]}}, "on_G₀W₀'s_levels": {"G₀W₀_levels_[binding_eV,kinetic_eV,electrons,make-up]": [[7.0, 34.8, 2, "98% C 2p"], [8.2, 31.4, 6, "86% C 2p"], [8.7, 29.6, 4, "86% C 2p"], [11.9, 34.0, 14, "72% C 2p, 25% H 1s"], [12.1, 37.8, 2, "78% C 2p"], [12.7, 34.6, 6, "75% C 2p, 22% H 1s"], [13.0, 34.2, 10, "73% C 2p, 24% H 1s"], [13.3, 33.1, 6, "72% C 2p, 24% H 1s"], [13.4, 28.0, 2, "79% C 2p"], [13.6, 31.0, 2, "74% C 2p, 22% H 1s"], [14.4, 29.5, 6, "73% C 2p, 20% H 1s"], [15.3, 26.0, 6, "64% C 2p, 30% H 1s"], [16.4, 30.8, 6, "65% C 2p, 21% H 1s"], [17.1, 33.7, 6, "53% C 2p, 24% H 1s"], [17.7, 33.6, 6, "53% C 2p, 22% H 1s"], [20.2, 36.9, 6, "38% C 2s, 31% C 2p"], [21.9, 41.1, 12, "53% C 2s, 29% C 2p"], [24.5, 36.8, 6, "58% C 2s, 20% H 1s"], [26.3, 39.5, 6, "63% C 2s, 20% C 2p"], [31.2, 35.0, 6, "92% Y 4p"], [53.2, 24.4, 2, "95% Y 4s", "DFT's"], [279.4, 435.4, 42, "99% C 1s", "DFT's"]], "BEB_cross_section_Å²": {"8 eV": 0.285, "10 eV": 2.59, "12 eV": 5.16, "15 eV": 12.0, "20 eV": 24.9, "30 eV": 43.2, "50 eV": 57.5, "70 eV": 60.0, "100 eV": 57.7, "200 eV": 45.0, "500 eV": 26.1, "1000 eV": 15.7}, "its_peak": {"eV": 70, "Å²": 60.0}, "BEB_rate_coefficient_for_Maxwellian_electrons_m³_per_s": {"kT = 2 eV": 3.1e-15, "kT = 3 eV": 1.9e-14, "kT = 5 eV": 9.9e-14, "kT = 10 eV": 4.5e-13}, "agreement": "Its first level, at 7.02 eV, is within 1% of ωB97M-V's vertical ionisation energy. Its peak is 15% above that on Hartree–Fock's levels, and its rate at kT = 3 eV is 23% above theirs."}, "in_ωB97M-V": {"dipole_moment_D": 1.11, "mean_polarisability_Å³": 38.9}, "atoms_in_ωB97X-D3(BJ)_Å": "Y 0.000 0.000 0.000; C 1.453 -0.783 -2.135; C 2.369 -0.650 -1.065; C 3.234 -1.746 -0.491; C 4.342 -2.182 -1.457; C 2.428 0.734 -0.733; C 1.543 1.437 -1.583; C 0.922 0.493 -2.439; H 1.189 -1.716 -2.632; H 2.616 -2.622 -0.226; H 3.690 -1.394 0.448; H 4.969 -2.974 -1.016; H 3.915 -2.568 -2.396; H 4.990 -1.330 -1.713; H 3.070 1.169 0.035; H 1.367 2.512 -1.585; H 0.194 0.716 -3.222; C -0.537 -2.535 -0.530; C -0.926 -2.374 0.829; C -0.349 -3.114 2.011; C -0.978 -4.501 2.188; C -2.058 -1.526 0.842; C -2.343 -1.130 -0.486; C -1.411 -1.775 -1.340; H 0.288 -3.159 -0.878; H 0.743 -3.220 1.892; H -0.506 -2.521 2.927; H -0.549 -5.028 3.056; H -2.066 -4.418 2.338; H -0.813 -5.121 1.294; H -2.602 -1.216 1.734; H -3.161 -0.479 -0.801; H -1.376 -1.692 -2.426; C 0.514 2.362 1.190; C 0.616 1.378 2.197; C 1.868 0.987 2.942; C 2.072 -0.528 3.009; C -0.690 0.841 2.396; C -1.577 1.489 1.507; C -0.827 2.414 0.737; H 1.343 2.961 0.814; H 2.735 1.460 2.453; H 1.836 1.396 3.967; H 2.095 -0.972 1.998; H 1.261 -1.018 3.567; H 3.023 -0.792 3.498; H -0.960 0.077 3.126; H -2.648 1.307 1.420; H -1.221 3.082 -0.031", "run_times": ["ωB97X-D3(BJ) relaxations of a neutral species, with its vibrations, and its single points in four functionals and with spin–orbit coupling, and its ions at that structure, its Hartree–Fock orbitals and its dipole in small fields, in PySCF (49 atoms): 8,061 s on 32 vCPUs (AMD EPYC).", "ωB97X-D3(BJ) single points of a neutral and its cation, with the neutral's Hartree–Fock orbitals and G0W0 levels, in PySCF (49 atoms): 7,197 s on 60 vCPUs (AMD EPYC)."]}